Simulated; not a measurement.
{"formula": "SrAl2S4", "space_group": "Fddd", "property": "refractive index and optical absorption", "method": {"name": "r²SCAN by independent particles, moved to HSE06's gap, without excitons, local fields, phonons or spin–orbit coupling", "program": "dft", "known_error": "In our tests on 54 crystals with direct gaps over 1.2 eV, it missed the refractive index measured below the gap by 3% on average, while Abbe numbers were about a quarter too high, and absorption near the edge was often only half the measured."}, "notes": ["The remaining notes are on the crystal's structure and ground state.", "The gap in r²SCAN is typically 20 to 30% too narrow, by our tests."], "values": {"refractive_index_at_long_wavelengths": 2.08, "electronic_permittivity": 4.34, "refractive_index_at_589_nm": 2.14, "refractive_index_at_589_nm_by_polarisation": {"along a": 2.17, "along b": 2.15, "along c": 2.1}, "birefringence_at_long_wavelengths": 0.061, "birefringence_at_589_nm": 0.069, "abbe_number": 26, "onset_of_direct_absorption_at_1_per_μm_eV": 5.11, "onset_above_band_gap_eV": 0.3, "onset_of_direct_absorption_at_10_per_μm_eV": 5.64, "direct_absorption_at_589_nm_per_μm": 0, "efficiency_of_an_ideal_solar_cell_0.5_μm_thick_by_direct_absorption_percent": 0.0}, "structure": {"origin_choice": 2, "cell": {"a": 12.174, "b": 20.55, "c": 21.04}, "sites": [["Sr", "8a", 0.125, 0.125, 0.125], ["Sr", "8b", 0.125, 0.125, 0.625], ["Sr", "16g", 0.125, 0.125, 0.3736], ["Al", "32h", 0.084, 0.303, 0.2499], ["Al", "32h", 0.1219, 0.2627, 0.7504], ["S", "32h", 0.0007, 0, 0.9189], ["S", "32h", 0.0009, 0.2503, 0.6693], ["S", "32h", 0.0097, 0.3459, 0.4992], ["S", "32h", 0.014, 0.0747, 0.7507]], "relaxed_in": "r²SCAN", "starting_structure": "a calculated one from the Materials Project"}, "ground_state": {"method": "r²SCAN", "program": "dft", "energy_above_hull_meV_per_atom": 0, "magnetic_order": "none"}, "notes_on_the_results": {"notes": ["Every transition is moved up by 0.63 eV, which makes the least direct gap 4.85 eV, as in HSE06. The band gap in HSE06 is 4.81 eV, and without phonons nothing is absorbed between the two.", "The transition across r²SCAN's least direct gap, at Γ, is forbidden or nearly so: its Kane energy 2|p|²/m is under 0.01 eV. The first transition at that point whose mean Kane energy is 1 eV or more lies 0.24 eV higher.", "Some polarisation reaches 1 per μm at 5.08 eV, and at 5.22 eV all of them do, a spread of 0.14 eV. By axis, it is first reached at 5.22 eV along a, 5.14 eV along b and 5.08 eV along c.", "Up to 12 eV, the mean ε₂, smoothed, has a peak of 10 at 7.2 eV.", "The onsets share the error of HSE06's gap. In our tests on crystals other than halides to which it gave 4 to 6 eV, HSE06 missed 14 measured band gaps by 0.4 eV on average, nearly always too narrow, and 28 edges of absorption by as much, either way."]}, "run_times": {"this_property": ["HSE06 single point with band energies (56 atoms, 4 k-points, bands at 3 k-points): 42 s on 32 vCPUs (AMD EPYC).", "r²SCAN single point with independent-particle optics, 2 runs (56 atoms, 16 k-points): 36 s (1 k-point for the optics, 162 empty bands) and 18 min (281 empty bands) on 16 vCPUs (AMD EPYC).", "Together these used 5.4 vCPU-hours."]}}